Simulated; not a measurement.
{"formula": "Ag3AuSe2", "space_group": "I4_132", "property": "point defect", "of": {"defect": "interstitial Ag"}, "method": {"name": "HSE06 supercell at one k-point, with the atoms held where r²SCAN left them after a search in PBEsol, and corrected for its size", "program": "VASP 6.6.1, with our DFT code for the band gap and the permittivities, and pydefect 0.10.1 for the correction"}, "notes": ["Where Ag has a partly filled d or f shell, its levels are less sure, since its structures and spins come from semilocal functionals, and a hybrid too can misplace such a shell.", "Only its likeliest places were calculated, so a lower one may have been missed. Only the nearest neighbours are listed, so longer bonds may be left out.", "A shallow level's depth isn't the hybrid's own, since the model takes its mass and permittivity from the study in r²SCAN.", "The remaining notes are on the crystal's structure and ground state.", "r²SCAN puts Cu's and Ag's filled d levels too high, so such a compound's gap is typically 0.6 to 1.1 eV too narrow, and can close."], "caution": "Some of these results are doubtful; see the notes after them.", "structure": {"cell": {"a": 10.036}, "sites": [["Ag", "24f", 0.3708, 0, 0.25], ["Au", "8a", 0.125, 0.125, 0.125], ["Se", "16e", 0.2675, 0.2675, 0.2675]], "relaxed_in": "r²SCAN", "starting_structure": "a measured one from the Crystallography Open Database"}, "values": {"host_band_gap_eV": 0.89, "stable_charges": [1, 0], "transition_levels": [{"charges": "+1/0", "above_valence_band_eV": 0.89, "below_conduction_band_eV": 0.0, "kind": "shallow donor"}]}, "ground_state": {"method": "r²SCAN", "program": "our DFT code", "energy_above_hull_meV_per_atom": 0, "magnetic_order": "none"}, "notes_on_the_results": {"notes": ["Charges from +3 to −1 were calculated, in a supercell of 48 atoms whose images lie 10.0 Å apart. There, at one mean-value k-point, away from Γ, VASP relaxed nine defect structures with PBEsol, and then, with r²SCAN, the best at each charge that the defect held. A relaxation stops, often at its first step in the second functional, once it is predicted to gain under 4 meV more in the first or 8 meV in the second, and that gain is counted. One that runs out of steps may have up to 50 meV left. The size correction (after Kumagai and Oba) uses a static permittivity of 21, from our DFT code's perturbation theory with r²SCAN. That functional gives this crystal a direct gap of only 0.43 eV, so the permittivity is a rough one, from a coarse k-mesh that avoids the points of high symmetry.", "VASP then ran HSE06 on two of the defect's structures and on the perfect cell, with the atoms held. Those are the states that were stable in r²SCAN or might become so, with any other spin that lay lowest in PBEsol but that neither of the two could hold, and the hybrid hasn't tested any other charge. The valence-band top is the perfect cell's highest level, moved by r²SCAN's step from its k-point to the true top, and the gap of 0.9 eV is HSE06's by our DFT code. These values leave out spin–orbit coupling, which widens the ground state's gap by 0.02 eV.", "As the Fermi level rises through the gap, the defect's charge goes from +1 to 0. (+1/0) is shallow: no deeper state of its electron was found, and a hydrogen-like model with a calculated band mass of 0.2 free-electron masses binds it by under 0.01 eV. No negative state was found to be stable in the gap.", "Counting from the valence-band top, the study from r²SCAN's energies, in the same gap, has (+1/0) shallow, under 0.01 eV from the conduction-band bottom by a hydrogen-like model.", "At a charge of +1, it has 4 Se at 2.72 to 2.75 Å and 6 Ag at 2.82 to 3.09 Å.", "In HSE06 some of the charge is in a band at a charge of 0, so that state is left out.", "These further numbers aren't settled. A state at a charge of 0 isn't counted, since some of the charge is in a band. If it is counted, then by HSE06's own states, at +1 and 0, (+1/0) lies 0.46 eV inside the conduction band. The energy of so spread an electron depends on the cell. At its one k-point, the perfect crystal's lowest empty level lies 0.77 eV above the conduction-band bottom, and the electron gains up to 0.13 eV by exchange with itself.", "The remaining notes are on the crystal's structure and ground state.", "The ground state's band edges weren't searched for again with spin–orbit coupling, so its gap with that may be too wide."], "on_the_method": {"known_error": "This sort of defect wasn't checked systematically, but donors' levels deeper than 0.1 eV were 0.3 eV from measured ones on average, and anion vacancies' 0.5 eV."}}, "run_times": {"this_property": ["Our DFT code, HSE06 single point, 2 runs (24 atoms, 3×3×3 k-mesh): 1.7 min each on 16 vCPUs (AMD EPYC).", "Our DFT code, r²SCAN single point with band energies (24 atoms, 32 k-points, bands at 4 k-points): 22 s on 4 vCPUs (AMD EPYC).", "Our DFT code, r²SCAN DFPT permittivity and Born charges with their ground state (24 atoms, 3×3×3 k-mesh): 12 min on 16 vCPUs (AMD EPYC).", "Our DFT code, r²SCAN DFPT Γ-point phonons with their ground state (24 atoms, 3×3×3 k-mesh): 35 min on 16 vCPUs (AMD EPYC).", "pydefect, finite-size charge corrections, 10 runs: 2 to 4 s each on 4 vCPUs, summing to 26 s.", "Its runs, timed or not, include those on the perfect crystal, and the semilocal search for the defect's structures."]}}